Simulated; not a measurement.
{"formula": "Ca2Sn2S5", "space_group": "Cmc2_1", "property": "surface energy and band edges", "of": {"face": "(0 2 1)", "terminations": ["half a plane of S, with Sn at 0.79 Å beneath it as cut", "half a plane of S, with SnS at 0.84 Å beneath it as cut"]}, "method": {"name": "r²SCAN+rVV10 on a slab", "program": "dft"}, "notes": ["The cut leaves half of one plane on each side, and a face that ends in a whole plane can have very different values.", "The cut breaks 3.3 Sn–S (2.38 to 2.69 Å) and 2.5 Ca–S (2.80 to 2.94 Å) bonds per nm², for the two new faces together.", "The slab's two sides differ, so its energy and stress are their means, and any pair of numbers is in the order of the terminations.", "The slab is bare and stoichiometric. A learned potential (PET-OMat) chose its cut.", "The values leave out spin–orbit coupling.", "The remaining notes are on the crystal's structure and ground state.", "The gap in r²SCAN+rVV10 is typically 20 to 30% too narrow, by our tests."], "caution": "Some of these results are doubtful; see the notes after them.", "structure": {"cell": {"a": 3.849, "b": 19.276, "c": 12.199}, "sites": [["Ca", "4a", 0, 0.1315, 0], ["Ca", "4a", 0, 0.1472, 0.3305], ["Sn", "4a", 0, 0.2021, 0.6144], ["Sn", "4a", 0, 0.4741, 0.2545], ["S", "4a", 0, 0.0064, 0.6316], ["S", "4a", 0, 0.2749, 0.9646], ["S", "4a", 0, 0.3326, 0.6599], ["S", "4a", 0, 0.3604, 0.3294], ["S", "4a", 0, 0.4493, 0.9035]], "relaxed_in": "r²SCAN+rVV10", "starting_structure": "a calculated one from the Open Quantum Materials Database", "slab": {"atoms": 108, "thickness_A": 22.7, "surface_cell": {"a": 7.7, "b": 15.67, "gamma": 82.9}}}, "values": {"mean_surface_energy_J_per_m2": null, "ionisation_energy_eV": null, "electron_affinity_eV": null}, "ground_state": {"method": "r²SCAN+rVV10", "program": "dft", "energy_above_hull_meV_per_atom": 108, "magnetic_order": "none"}, "notes_on_the_results": {"notes": ["As cut, the slab has an electric field inside, from a polar cut or from charge that passes between its sides, and it wasn't relaxed. Another termination of this face needn't have one. Such a field tilts a slab's levels, and makes its energy depend on its thickness. So its figures are unreliable, and none is given as a value."], "on_the_method": {"known_error": "None applies, since it gives no value."}}, "run_times": {"this_property": ["The learned potential PET-OMat, first guess at the structure, which DFT may not use (18 atoms): 9 s on 4 vCPUs (AMD EPYC).", "The learned potential PET-OMat, screening and relaxations of candidate slabs, 5 runs (at most 128 atoms): from 43 s (1 face) to 5.4 min (14 faces) on 16 vCPUs, summing to 15 min.", "r²SCAN+rVV10 relaxation in a fixed cell, 7 runs (cell with vacuum): from 23 s (36 atoms, 10 k-points, 6 steps) to 3.6 min (54 atoms, 20 k-points, 6 steps) on 16 vCPUs, summing to 12 min.", "r²SCAN+rVV10 single point, 24 runs: from 9 s (18 atoms, 52 k-points) to 12 min (108 atoms, 32 k-points, cell with vacuum) on 16 vCPUs, summing to 48 min.", "r²SCAN+rVV10 single point, 4 runs (18 atoms): from 30 s (36 k-points) to 36 s (30 k-points) on 4 vCPUs (Intel Xeon), summing to 2.1 min.", "r²SCAN+rVV10 single point with band energies, 2 runs (cell with vacuum): 3.1 min (54 atoms, 12 k-points, bands at 21 k-points) and 14 min (162 atoms, 6 k-points, bands at 9 k-points) on 16 vCPUs (Intel Xeon).", "r²SCAN+rVV10 single point with band energies, 2 runs (18 atoms, bands at 1 k-point): 9 s (20 k-points) and 36 s (60 k-points) on 4 vCPUs.", "HSE06 single point with band energies (18 atoms, 60 k-points, bands at 1 k-point): 31 s on 32 vCPUs (Intel Xeon).", "HSE06 single point (108 atoms, 2 k-points, cell with vacuum): 5.7 min on 16 vCPUs (Intel Xeon).", "Together these used 26 vCPU-hours.", "These runs were for 8 cuts of its faces together."]}}